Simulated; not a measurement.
{"series": "A free film of monoclinic (P2₁/c) Hf0.5Zr0.5O2 with (100) faces, 6 layers of cations thick, at its crystal's own lattice, with n × (O replaced by NH) on each face of the cell", "what_changes": "the number n", "about": "These values are gathered from the members' own records, and the series may have further members that aren't given here. A pair of members is compared in the methods that have both. The methods disagree on it if two put it in opposite orders, each by more than any stated margin, and it's otherwise too close to tell if one is within that margin. Signs are counted likewise. A percentage is null where the mean size is within the margin. Agreement between methods doesn't show that they're right.", "quantities": [{"quantity": "the mean surface energy of its two faces, against free NH3 and H2O at 0 K, in J/m²", "methods_and_checks": ["Single points, in VASP unless another code is named, on r²SCAN+rVV10 structures that the learned potential PET-MAD searched, at 0 K with static nuclei. One-shot HSE06 is HSE06's energy and levels on r²SCAN+rVV10's orbitals, without self-consistency. It hasn't been checked against measurements. A search with twice the effort, from another seed, found a lower form, by over 0.02 J/m², in 3 of 34 films with an ending or moved ions that keep their phase. The largest gain was 0.09 J/m², or 8% of their mean surface energy. The records give the forms so found, but a film with no such start may have missed as much."], "members": [{"member": "n = 1", "r²SCAN+rVV10": 2.742, "r²SCAN": 2.535, "PBEsol": 2.277, "LDA": 2.477, "one-shot HSE06": 2.325, "HSE06": 2.323}, {"member": "n = 2", "r²SCAN+rVV10": 3.075, "r²SCAN": 2.887, "PBEsol": 2.585, "LDA": 2.784, "one-shot HSE06": 2.649, "HSE06": 2.646}], "agreement": {"margin": 0.02, "all methods": {"on_each_member's_sign": {"agree": 2, "disagree": 0}, "on_each_pair's_order": {"agree": 1, "disagree": 0}}, "r²SCAN against r²SCAN+rVV10": {"on_each_member's_sign": {"agree": 2, "disagree": 0}, "on_each_pair's_order": {"agree": 1, "disagree": 0}, "mean_difference": -0.198, "mean_absolute_difference_as_percent_of_the_mean_size": 6.8, "mean_absolute_difference_in_changes_between_members_as_percent_of_their_mean_size": 5.7}, "PBEsol against r²SCAN+rVV10": {"on_each_member's_sign": {"agree": 2, "disagree": 0}, "on_each_pair's_order": {"agree": 1, "disagree": 0}, "mean_difference": -0.478, "mean_absolute_difference_as_percent_of_the_mean_size": 16.4, "mean_absolute_difference_in_changes_between_members_as_percent_of_their_mean_size": 7.5}, "LDA against r²SCAN+rVV10": {"on_each_member's_sign": {"agree": 2, "disagree": 0}, "on_each_pair's_order": {"agree": 1, "disagree": 0}, "mean_difference": -0.278, "mean_absolute_difference_as_percent_of_the_mean_size": 9.6, "mean_absolute_difference_in_changes_between_members_as_percent_of_their_mean_size": 7.8}, "one-shot HSE06 against r²SCAN+rVV10": {"on_each_member's_sign": {"agree": 2, "disagree": 0}, "on_each_pair's_order": {"agree": 1, "disagree": 0}, "mean_difference": -0.421, "mean_absolute_difference_as_percent_of_the_mean_size": 14.5, "mean_absolute_difference_in_changes_between_members_as_percent_of_their_mean_size": 2.7}, "HSE06 against r²SCAN+rVV10": {"on_each_member's_sign": {"agree": 2, "disagree": 0}, "on_each_pair's_order": {"agree": 1, "disagree": 0}, "mean_difference": -0.424, "mean_absolute_difference_as_percent_of_the_mean_size": 14.6, "mean_absolute_difference_in_changes_between_members_as_percent_of_their_mean_size": 3.0}}}, {"quantity": "the film's energy over the compound's usual crystal, against free NH3 and H2O at 0 K, in meV per cation", "methods_and_checks": ["Single points, in VASP unless another code is named, on r²SCAN+rVV10 structures that the learned potential PET-MAD searched, at 0 K with static nuclei. One-shot HSE06 is HSE06's energy and levels on r²SCAN+rVV10's orbitals, without self-consistency. It hasn't been checked against measurements. A search with twice the effort, from another seed, found a lower form, by over 0.02 J/m², in 3 of 34 films with an ending or moved ions that keep their phase. The largest gain was 0.09 J/m², or 8% of their mean surface energy. The records give the forms so found, but a film with no such start may have missed as much."], "members": [{"member": "n = 1", "r²SCAN+rVV10": 782.8, "r²SCAN": 723.8, "PBEsol": 650.1, "LDA": 707.0, "one-shot HSE06": 663.8, "HSE06": 663.0}, {"member": "n = 2", "r²SCAN+rVV10": 877.9, "r²SCAN": 824.1, "PBEsol": 738.0, "LDA": 794.6, "one-shot HSE06": 756.2, "HSE06": 755.3}], "agreement": {"margin": 3.0, "all methods": {"on_each_member's_sign": {"agree": 2, "disagree": 0}, "on_each_pair's_order": {"agree": 1, "disagree": 0}}, "r²SCAN against r²SCAN+rVV10": {"on_each_member's_sign": {"agree": 2, "disagree": 0}, "on_each_pair's_order": {"agree": 1, "disagree": 0}, "mean_difference": -56.4, "mean_absolute_difference_as_percent_of_the_mean_size": 6.8, "mean_absolute_difference_in_changes_between_members_as_percent_of_their_mean_size": 5.5}, "PBEsol against r²SCAN+rVV10": {"on_each_member's_sign": {"agree": 2, "disagree": 0}, "on_each_pair's_order": {"agree": 1, "disagree": 0}, "mean_difference": -136.0, "mean_absolute_difference_as_percent_of_the_mean_size": 16.4, "mean_absolute_difference_in_changes_between_members_as_percent_of_their_mean_size": 7.6}, "LDA against r²SCAN+rVV10": {"on_each_member's_sign": {"agree": 2, "disagree": 0}, "on_each_pair's_order": {"agree": 1, "disagree": 0}, "mean_difference": -79.5, "mean_absolute_difference_as_percent_of_the_mean_size": 9.6, "mean_absolute_difference_in_changes_between_members_as_percent_of_their_mean_size": 7.9}, "one-shot HSE06 against r²SCAN+rVV10": {"on_each_member's_sign": {"agree": 2, "disagree": 0}, "on_each_pair's_order": {"agree": 1, "disagree": 0}, "mean_difference": -120.0, "mean_absolute_difference_as_percent_of_the_mean_size": 14.5, "mean_absolute_difference_in_changes_between_members_as_percent_of_their_mean_size": 2.8}, "HSE06 against r²SCAN+rVV10": {"on_each_member's_sign": {"agree": 2, "disagree": 0}, "on_each_pair's_order": {"agree": 1, "disagree": 0}, "mean_difference": -121.0, "mean_absolute_difference_as_percent_of_the_mean_size": 14.6, "mean_absolute_difference_in_changes_between_members_as_percent_of_their_mean_size": 2.9}}}, {"quantity": "the film's gap, in eV", "methods_and_checks": ["Single points, in VASP unless another code is named, on r²SCAN+rVV10 structures that the learned potential PET-MAD searched, at 0 K with static nuclei. One-shot HSE06 is HSE06's energy and levels on r²SCAN+rVV10's orbitals, without self-consistency. The crystals' ionisation energies in HSE06, one-shot or self-consistent, against 9 from photoemission on oxides and GaN: 7% off on average (our mark is 10%), and 3 are too large in size; the changes between them are 71% off (mark 50%), and 24 of 27 go the right way. This missed our marks. A search with twice the effort, from another seed, found a lower form, by over 0.02 J/m², in 3 of 34 films with an ending or moved ions that keep their phase. The largest gain was 0.09 J/m², or 8% of their mean surface energy. The records give the forms so found, but a film with no such start may have missed as much. With hydrogen on the faces, the levels depend on which of several nearly tied arrangements is lowest. In 33 of our first 94 watered films with several forms, those within 0.1 eV of each other differed by over 0.5 eV in the vacuum's step, and by up to 1.9 eV, or 30% of an ionisation energy. One-shot gaps are wider than self-consistent ones by 10% in TiO2, 32% in CeO2, and within 5% of them in our other compounds that had both."], "members": [{"member": "n = 1", "r²SCAN+rVV10": 4.18, "one-shot HSE06": 5.25, "HSE06": 5.15}, {"member": "n = 2", "r²SCAN+rVV10": 3.94, "one-shot HSE06": 4.94, "HSE06": 4.87}], "agreement": {"margin": 0.05, "all methods": {"on_each_member's_sign": {"agree": 2, "disagree": 0}, "on_each_pair's_order": {"agree": 1, "disagree": 0}}, "one-shot HSE06 against r²SCAN+rVV10": {"on_each_member's_sign": {"agree": 2, "disagree": 0}, "on_each_pair's_order": {"agree": 1, "disagree": 0}, "mean_difference": 1.04, "mean_absolute_difference_as_percent_of_the_mean_size": 25.5, "mean_absolute_difference_in_changes_between_members_as_percent_of_their_mean_size": 29.2}, "HSE06 against r²SCAN+rVV10": {"on_each_member's_sign": {"agree": 2, "disagree": 0}, "on_each_pair's_order": {"agree": 1, "disagree": 0}, "mean_difference": 0.95, "mean_absolute_difference_as_percent_of_the_mean_size": 23.4, "mean_absolute_difference_in_changes_between_members_as_percent_of_their_mean_size": 16.7}}}, {"quantity": "the crystal's ionisation energy through the film's faces, as their mean, in eV", "methods_and_checks": ["Single points, in VASP unless another code is named, on r²SCAN+rVV10 structures that the learned potential PET-MAD searched, at 0 K with static nuclei. One-shot HSE06 is HSE06's energy and levels on r²SCAN+rVV10's orbitals, without self-consistency. The crystals' ionisation energies in HSE06, one-shot or self-consistent, against 9 from photoemission on oxides and GaN: 7% off on average (our mark is 10%), and 3 are too large in size; the changes between them are 71% off (mark 50%), and 24 of 27 go the right way. This missed our marks. A search with twice the effort, from another seed, found a lower form, by over 0.02 J/m², in 3 of 34 films with an ending or moved ions that keep their phase. The largest gain was 0.09 J/m², or 8% of their mean surface energy. The records give the forms so found, but a film with no such start may have missed as much. With hydrogen on the faces, the levels depend on which of several nearly tied arrangements is lowest. In 33 of our first 94 watered films with several forms, those within 0.1 eV of each other differed by over 0.5 eV in the vacuum's step, and by up to 1.9 eV, or 30% of an ionisation energy. One-shot gaps are wider than self-consistent ones by 10% in TiO2, 32% in CeO2, and within 5% of them in our other compounds that had both."], "members": [{"member": "n = 1", "r²SCAN+rVV10": 6.35, "one-shot HSE06": 7.08, "HSE06": 7.02}, {"member": "n = 2", "r²SCAN+rVV10": 6.15, "one-shot HSE06": 6.88, "HSE06": 6.81}], "agreement": {"margin": 0.05, "all methods": {"on_each_member's_sign": {"agree": 2, "disagree": 0}, "on_each_pair's_order": {"agree": 1, "disagree": 0}}, "one-shot HSE06 against r²SCAN+rVV10": {"on_each_member's_sign": {"agree": 2, "disagree": 0}, "on_each_pair's_order": {"agree": 1, "disagree": 0}, "mean_difference": 0.73, "mean_absolute_difference_as_percent_of_the_mean_size": 11.7, "mean_absolute_difference_in_changes_between_members_as_percent_of_their_mean_size": 0.0}, "HSE06 against r²SCAN+rVV10": {"on_each_member's_sign": {"agree": 2, "disagree": 0}, "on_each_pair's_order": {"agree": 1, "disagree": 0}, "mean_difference": 0.665, "mean_absolute_difference_as_percent_of_the_mean_size": 10.6, "mean_absolute_difference_in_changes_between_members_as_percent_of_their_mean_size": 5.0}}}, {"quantity": "the energy of the change from the bare film, against free NH3 and H2O at 0 K, in eV for each (O replaced by NH)", "methods_and_checks": ["Single points, in VASP unless another code is named, on r²SCAN+rVV10 structures that the learned potential PET-MAD searched, at 0 K with static nuclei. One-shot HSE06 is HSE06's energy and levels on r²SCAN+rVV10's orbitals, without self-consistency. It hasn't been checked against measurements. A search with twice the effort, from another seed, found a lower form, by over 0.02 J/m², in 3 of 34 films with an ending or moved ions that keep their phase. The largest gain was 0.09 J/m², or 8% of their mean surface energy. The records give the forms so found, but a film with no such start may have missed as much."], "members": [{"member": "n = 1", "r²SCAN+rVV10": 1.162, "r²SCAN": 1.199, "PBEsol": 0.994, "LDA": 0.958, "one-shot HSE06": 1.041, "HSE06": 1.042}, {"member": "n = 2", "r²SCAN+rVV10": 0.866, "r²SCAN": 0.9, "PBEsol": 0.761, "LDA": 0.742, "one-shot HSE06": 0.798, "HSE06": 0.797}], "agreement": {"margin": 0.03, "all methods": {"on_each_member's_sign": {"agree": 2, "disagree": 0}, "on_each_pair's_order": {"agree": 1, "disagree": 0}}, "r²SCAN against r²SCAN+rVV10": {"on_each_member's_sign": {"agree": 2, "disagree": 0}, "on_each_pair's_order": {"agree": 1, "disagree": 0}, "mean_difference": 0.0355, "mean_absolute_difference_as_percent_of_the_mean_size": 3.5, "mean_absolute_difference_in_changes_between_members_as_percent_of_their_mean_size": 1.0}, "PBEsol against r²SCAN+rVV10": {"on_each_member's_sign": {"agree": 2, "disagree": 0}, "on_each_pair's_order": {"agree": 1, "disagree": 0}, "mean_difference": -0.136, "mean_absolute_difference_as_percent_of_the_mean_size": 13.5, "mean_absolute_difference_in_changes_between_members_as_percent_of_their_mean_size": 21.3}, "LDA against r²SCAN+rVV10": {"on_each_member's_sign": {"agree": 2, "disagree": 0}, "on_each_pair's_order": {"agree": 1, "disagree": 0}, "mean_difference": -0.164, "mean_absolute_difference_as_percent_of_the_mean_size": 16.2, "mean_absolute_difference_in_changes_between_members_as_percent_of_their_mean_size": 27.0}, "one-shot HSE06 against r²SCAN+rVV10": {"on_each_member's_sign": {"agree": 2, "disagree": 0}, "on_each_pair's_order": {"agree": 1, "disagree": 0}, "mean_difference": -0.0945, "mean_absolute_difference_as_percent_of_the_mean_size": 9.3, "mean_absolute_difference_in_changes_between_members_as_percent_of_their_mean_size": 17.9}, "HSE06 against r²SCAN+rVV10": {"on_each_member's_sign": {"agree": 2, "disagree": 0}, "on_each_pair's_order": {"agree": 1, "disagree": 0}, "mean_difference": -0.0945, "mean_absolute_difference_as_percent_of_the_mean_size": 9.3, "mean_absolute_difference_in_changes_between_members_as_percent_of_their_mean_size": 17.2}}}, {"quantity": "the mean surface stress, in N/m", "methods_and_checks": ["Single points, in VASP unless another code is named, on r²SCAN+rVV10 structures that the learned potential PET-MAD searched, at 0 K with static nuclei. One-shot HSE06 is HSE06's energy and levels on r²SCAN+rVV10's orbitals, without self-consistency. It hasn't been checked against measurements. A search with twice the effort, from another seed, found a lower form, by over 0.02 J/m², in 3 of 34 films with an ending or moved ions that keep their phase. The largest gain was 0.09 J/m², or 8% of their mean surface energy. The records give the forms so found, but a film with no such start may have missed as much."], "members": [{"member": "n = 1", "r²SCAN+rVV10": -1.31}, {"member": "n = 2", "r²SCAN+rVV10": -1.11}]}]}